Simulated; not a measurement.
{"formula": "TiNbMoMn", "space_group": "F-43m", "property": "Bader charges", "method": {"name": "r²SCAN, with Bader's analysis of the density", "program": "our DFT code", "known_error": "In our tests on over 100 crystals, our DFT code's and VASP's mean charges of an element differed by 0.01 e in the median, and by about 0.3 e at most, in perchlorates, where our DFT code's match a calculation with all the electrons."}, "notes": ["A Bader charge is not an oxidation state: in a salt it's usually smaller, and in an alloy it also counts how the atoms share the space.", "Our own script averages the atoms' charges, and gives any maximum of the density on a bond between two like atoms of a non-metal or metalloid to those atoms.", "Electrons between the atoms, as in an electride, count as an atom's unless the density has a maximum there.", "The remaining notes are on the crystal's structure and ground state.", "r²SCAN can give a metal moments that are too large, or that the real one lacks, and can choose the wrong order."], "caution": "The crystal's structure or ground state is in some doubt; see the notes after the results.", "values": {"mean_charges_e": {"Ti": 1.17, "Nb": 0.37, "Mo": -1.04, "Mn": -0.49}, "mean_basin_volumes_Å3": {"Ti": 10.6, "Nb": 16.2, "Mo": 20.4, "Mn": 15.4}}, "structure": {"cell": {"a": 6.304}, "sites": [["Ti", "4a", 0, 0, 0], ["Nb", "4b", 0.5, 0.5, 0.5], ["Mo", "4c", 0.25, 0.25, 0.25], ["Mn", "4d", 0.75, 0.75, 0.75]], "relaxed_in": "r²SCAN", "starting_structure": "a calculated one from the Alexandria database"}, "ground_state": {"method": "r²SCAN", "program": "our DFT code", "energy_above_hull_meV_per_atom": 72, "magnetic_order": "antiferromagnetic", "kind_of_order_is_decided_in_this_method": false}, "notes_on_the_results": {"notes": ["The remaining notes are on the crystal's structure and ground state.", "The magnetic order is undecided, since the lowest states are too close to rank with confidence.", "In its magnetic order, a distortion strains the crystal by up to 1.0%, which is averaged out in the structure that is given."]}, "run_times": {"this_property": ["Our DFT code, r²SCAN single point with Bader charges (8 atoms, 1,728 k-points, spin-polarised): 65 s on 16 vCPUs (AMD EPYC)."]}}